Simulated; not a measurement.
{"formula": "Ba2Pt3CuSb4", "space_group": "P-4m2", "property": "orbital make-up of the electronic states", "method": {"name": "r²SCAN, with Löwdin's projections of the states", "program": "our DFT code", "known_error": "In our tests on 61 crystals, our DFT code and VASP agreed within 0.05 eV on a centre and 1 point on a share nine times in ten, but another choice of orbitals often changes a share by 10 to 60% of itself, and typically moves a centre by 0.1 eV, or by 0.3 for an early metal's d and 0.7 for a metal's p."}, "notes": ["Our DFT code projects the states on free atoms' orbitals, made orthogonal by Löwdin's method, and our own script averages over energy, so counts and shares are approximate.", "A shell's centre is the mean energy of the middle 80% of its filled states, over all its element's atoms, and its marks are the means around their 10% and 90% points. Its count includes its share of the bonds, so a formally empty shell has one too.", "Energies are from the Fermi level, and states are counted down to −12 eV, or −17 for Ba 5p, Sb 5s and Sb 5p. A shell may have gaps between its marks, so its centre is a mean and needn't be a level. Weight in a distant band can pull a mark far out, and the centre too.", "Densities of states are of both spins, and are converged to about 5%, except beside narrow peaks and in dips. Those at the Fermi level are averaged over about 0.1 eV, so beside a steep edge they take in its tail.", "The rest of the states lies in shells that aren't named, such as most elements' outer s, or in no orbital, as between the atoms. Most metals' empty p shells aren't projected on, so their neighbours' counts and shares take in part of that weight.", "The empty d shell of Ba is projected on for the shares, and not for the counts.", "The d shell of Ba is wide enough to take in part of the neighbours' states, so its weight at the Fermi level can be too high.", "These states are calculated without spin–orbit coupling, which would split Ba 5p, Pt 5d and Sb 5p."], "structure": {"cell": {"a": 4.764, "c": 10.669}, "sites": [["Ba", "2g", 0, 0.5, 0.2425], ["Pt", "1a", 0, 0, 0], ["Pt", "2g", 0, 0.5, 0.6197], ["Cu", "1b", 0.5, 0.5, 0], ["Sb", "1c", 0.5, 0.5, 0.5], ["Sb", "1d", 0, 0, 0.5], ["Sb", "2g", 0, 0.5, 0.8757]], "relaxed_in": "r²SCAN", "starting_structure": "a calculated one from the Alexandria database"}, "values": {"filled_shells": {"Ba 5p": {"electrons_per_atom": 6.0, "centre_eV": -13.5, "lower_mark_eV": -13.7, "upper_mark_eV": -12.5}, "Pt 5d": {"electrons_per_atom": 9.2, "centre_eV": -3.44, "lower_mark_eV": -5.1, "upper_mark_eV": -1.6}, "Cu 3d": {"electrons_per_atom": 9.8, "centre_eV": -2.83, "lower_mark_eV": -3.6, "upper_mark_eV": -2.0}, "Sb 5s": {"electrons_per_atom": 1.7, "centre_eV": -9.66, "lower_mark_eV": -11.5, "upper_mark_eV": -3.5}, "Sb 5p": {"electrons_per_atom": 3.7, "centre_eV": -3.45, "lower_mark_eV": -6.3, "upper_mark_eV": -0.6}}, "states_at_the_fermi_level_per_eV_per_atom": 0.48, "mean_states_per_eV_per_atom_in_ranges_from_the_fermi_level": {"−1.5 to 0 eV": 0.54, "−0.3 to 0 eV": 0.42, "0 to 0.3 eV": 0.41, "0 to 1.5 eV": 0.31}, "shares_at_the_fermi_level_percent": {"Sb 5p": 43, "Pt 5d": 24, "Ba 5d": 16, "Sb 5s": 5, "Cu 3d": 3, "the rest": 10}, "states_at_the_fermi_level_per_eV_per_atom_of_its_element": {"Ba 5d": 0.37, "Pt 5d": 0.38, "Cu 3d": 0.14, "Sb 5s": 0.061, "Sb 5p": 0.51}}, "ground_state": {"method": "r²SCAN", "program": "our DFT code", "energy_above_hull_meV_per_atom": 8, "magnetic_order": "none"}, "notes_on_the_results": {"notes": ["Within 1.5 eV of the Fermi level the density of states, per eV and atom and averaged over about 0.1 eV, is highest (0.64) at −1.20 eV. Within 1.5 eV of the Fermi level it is lowest (0.23) at +1.35 eV."]}, "run_times": {"this_property": ["Our DFT code, r²SCAN single point with density of states, 2 runs (10 atoms, 256 k-points, 1,176-point k-mesh for the density of states): 45 to 46 s each on 16 vCPUs (AMD EPYC).", "Of these, the runs added for the analysis of the shells (methods run: r²SCAN) used 12 vCPU-minutes.", "Of these, the runs added for the analysis of the Fermi level (methods run: r²SCAN) used 12 vCPU-minutes.", "A calculation may also rest on runs that weren't added for it."]}}